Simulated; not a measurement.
{"formula": "MgTi3Se6", "space_group": "P2_1/m", "property": "magnetic ground state among collinear orders", "method": {"name": "r²SCAN+rVV10", "program": "dft", "known_error": "On metals with no moment on V to Ni or in an f shell in our tests, it told rightly whether a magnet has a net moment or is an antiferromagnet in 4 of 7, gave moments to 7 of 18 that have no magnetic order, and made weak magnets' moments several times too large. Its competing phases and elements may have used any of our builds. Put on one zero, their energies agreed within 0.13 meV per atom in nine of ten, but about one magnetic run in fifty ended in another state."}, "notes": ["The moments are spins alone, and a site's is that within a sphere whose radius is about 0.4 of its atom's shortest bond.", "A label such as Ti2 counts that element's sites, in the structure's order.", "The polarisation is averaged over about 0.1 eV.", "Without a U, r²SCAN+rVV10 can turn an insulating sulfide or selenide with moments into a metal, as r²SCAN did GaV₄S₈ in our tests, though most such metals had no gap in HSE06 either.", "r²SCAN+rVV10 can give a metal moments that are too large, or that the real one lacks, and can choose the wrong order."], "caution": "Some of these results are doubtful; see the notes after them.", "values": {"magnetic_order": "ferromagnetic", "kind_of_order_is_decided_in_this_method": false, "net_moment_μB_per_formula_unit": 1.97, "magnetisation_T": 0.11, "site_moments_μB": {"Ti2": 0.84, "Ti3": 0.68, "Se3": -0.04, "Se5": -0.03}, "spin_polarisation_at_fermi_level_percent": 67, "list_of_orders": [{"order": "spins opposed in none of the Ti–Ti pairs at 3.65 Å, none at 6.67 Å and all at 11.78 Å", "energy_meV_per_magnetic_atom": -0.1}, {"order": "parallel spins", "energy_meV_per_magnetic_atom": 0}, {"order": "spins opposed in none of the Ti–Ti pairs at 3.65 Å, all at 6.67 Å and none at 11.78 Å", "energy_meV_per_magnetic_atom": 4.1}, {"order": "spins opposed in none of the Ti–Ti pairs at 3.65 Å, all at 6.67 Å and all at 11.78 Å", "energy_meV_per_magnetic_atom": 4.1}]}, "structure": {"cell": {"a": 6.312, "b": 3.646, "c": 18.505, "beta": 90.7}, "sites": [["Mg", "2e", 0.2402, 0.25, 0.0011], ["Ti", "2e", 0.2499, 0.25, 0.4992], ["Ti", "2e", 0.2762, 0.25, 0.1809], ["Ti", "2e", 0.2793, 0.25, 0.8189], ["Se", "2e", 0.5819, 0.25, 0.4204], ["Se", "2e", 0.5839, 0.25, 0.0867], ["Se", "2e", 0.5879, 0.25, 0.7374], ["Se", "2e", 0.9147, 0.25, 0.9098], ["Se", "2e", 0.9166, 0.25, 0.2487], ["Se", "2e", 0.9208, 0.25, 0.5803]], "relaxed_in": "r²SCAN+rVV10", "starting_structure": "a calculated one from the Open Quantum Materials Database"}, "ground_state": {"method": "r²SCAN+rVV10", "program": "dft", "energy_above_hull_meV_per_atom": 82}, "notes_on_the_results": {"notes": ["By their coarse meshes of k-points, the list's energies can be several meV off.", "The crystal's relaxation began in space group P-3m1 with 10 atoms in the primitive cell, and didn't keep that symmetry.", "The magnetic order is undecided, since the lowest states are too close to rank with confidence. One of them has opposed spins and no net moment, and the values are for another.", "This is the lowest state found from 16 collinear starts. The list's distances and energies, per magnetic atom, are from rougher runs with fewer k-points, on the structure to which parallel spins first relaxed. With the two compared states relaxed and with the full k-points, the best other state (spins opposed in none of the pairs at 3.65 Å, all at 6.67 Å and all at 11.78 Å) lies within 0.1 meV per magnetic atom of it. The list leaves out further states, from +30 up. The atoms that count as magnetic here are 2/3 of the Ti.", "Parallel spins gain 19.7 meV per magnetic atom by a distortion that changes the crystal's symmetry, to which an opposed order led, and the comparison allows for that.", "The minority spin has a gap of 0.13 eV, with the Fermi level within 0.05 eV of its upper edge."]}}